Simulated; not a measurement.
{"formula": "V5Fe6Zn", "space_group": "Immm", "property": "orbital make-up of the electronic states", "method": {"name": "r²SCAN, with Löwdin's projections of the states", "program": "our DFT code", "known_error": "In our tests on 61 crystals, our DFT code and VASP agreed within 0.05 eV on a centre and 1 point on a share nine times in ten, but another choice of orbitals often changes a share by 10 to 60% of itself, and typically moves a centre by 0.1 eV, or by 0.3 for an early metal's d and 0.7 for a metal's p."}, "notes": ["Our DFT code projects the states on free atoms' orbitals, made orthogonal by Löwdin's method, and our own script averages over energy, so counts and shares are approximate.", "A shell's centre is the mean energy of the middle 80% of its filled states, over all its element's atoms, and its marks are the means around their 10% and 90% points. Its count includes its share of the bonds, so a formally empty shell has one too.", "In our tests against measurement (in arXiv:1505.05245 and arXiv:2007.11150), r²SCAN put the d states of Zn and Cd 1.6 to 3.2 eV too high.", "Energies are from the Fermi level, and states are counted down to −12 eV, or −17 for V 3d and Zn 3d. A shell may have gaps between its marks, so its centre is a mean and needn't be a level. Weight in a distant band can pull a mark far out, and the centre too.", "Densities of states are of both spins, and are converged to about 5%, except beside narrow peaks and in dips. Those at the Fermi level are averaged over about 0.1 eV, so beside a steep edge they take in its tail.", "The rest of the states lies in shells that aren't named, such as most elements' outer s, or in no orbital, as between the atoms. Most metals' empty p shells aren't projected on, so their neighbours' counts and shares take in part of that weight.", "The remaining notes are on the crystal's structure and ground state.", "r²SCAN puts the magnetic metals Cr, Fe and Co too low in energy beside many of their compounds, so one that has been made can seem unstable, most of all where that element is among its competing phases.", "r²SCAN can give a metal moments that are too large, or that the real one lacks, and can choose the wrong order."], "structure": {"cell": {"a": 4.149, "b": 5.888, "c": 12.461}, "sites": [["V", "2a", 0, 0, 0], ["V", "4i", 0, 0, 0.3388], ["V", "4j", 0.5, 0, 0.1682], ["Fe", "4h", 0, 0.2618, 0.5], ["Fe", "8l", 0, 0.2461, 0.1696], ["Zn", "2d", 0.5, 0, 0.5]], "relaxed_in": "r²SCAN", "starting_structure": "a calculated one from the Alexandria database"}, "values": {"filled_shells": {"V 3d": {"electrons_per_atom": 4.0, "centre_eV": -2.42, "lower_mark_eV": -4.3, "upper_mark_eV": -0.7}, "Fe 3d": {"electrons_per_atom": 6.7, "centre_eV": -3.09, "lower_mark_eV": -4.5, "upper_mark_eV": -1.2}, "Zn 3d": {"electrons_per_atom": 9.9, "centre_eV": -7.47, "lower_mark_eV": -7.6, "upper_mark_eV": -7.1}}, "states_at_the_fermi_level_per_eV_per_atom": 0.88, "mean_states_per_eV_per_atom_in_ranges_from_the_fermi_level": {"−1.5 to 0 eV": 0.72, "−0.3 to 0 eV": 0.64, "0 to 0.3 eV": 1.03, "0 to 1.5 eV": 1.34}, "shares_at_the_fermi_level_percent": {"Fe 3d": 53, "V 3d": 35, "the rest": 12}, "states_at_the_fermi_level_per_eV_per_atom_of_its_element": {"V 3d": 0.74, "Fe 3d": 0.94, "Zn 3d": 0.027}}, "ground_state": {"method": "r²SCAN", "program": "our DFT code", "energy_above_hull_meV_per_atom": 83, "magnetic_order": "ferrimagnetic"}, "notes_on_the_results": {"notes": ["Within 1.5 eV of the Fermi level the density of states, per eV and atom and averaged over about 0.1 eV, is highest (1.94) at the upper end of that range. Within 1.5 eV of the Fermi level it is lowest (0.45) at −0.50 eV."]}, "run_times": {"this_property": ["Our DFT code, r²SCAN single point with density of states (12 atoms, 9×9×9 k-mesh, 17×17×17 k-mesh for the density of states, spin-polarised): 2.3 min on 16 vCPUs (AMD EPYC)."]}}